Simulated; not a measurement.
{"formula": "CoNi4Rh2Ir", "space_group": "P2/m", "property": "plasma frequency and Fermi velocity", "method": {"name": "r²SCAN", "program": "The DFT code and BoltzTraP2 26.3.1", "known_error": "In our tests on 28 metals, its plasma frequencies missed the measured ones by 13% in the median and were mostly too high, most of all in the magnets Fe and FeSn, at 1.7 and 2.6 times the measured."}, "notes": ["BoltzTraP2 interpolated the bands from 4160 irreducible k-points. The sums over the Fermi surface are at 300 K, without spin–orbit coupling. The plasma frequency is Drude's, unscreened. All electrons are taken to have one mean free path λ, which isn't calculated. Correlations that make electrons heavier are left out.", "These are the figures of the magnetic order that is given, and can change much with that order.", "The remaining notes are on the crystal's structure and ground state.", "r²SCAN puts the magnetic metals Cr, Fe and Co too low in energy beside many of their compounds, so one that has been made can seem unstable, most of all where that element is among its competing phases.", "r²SCAN can give a metal moments that are too large, or that the real one lacks, and can choose the wrong order."], "structure": {"cell": {"a": 4.468, "b": 2.6, "c": 8.484, "beta": 100.56}, "sites": [["Co", "1a", 0, 0, 0], ["Ni", "2m", 0.2493, 0, 0.7523], ["Ni", "2n", 0.2417, 0.5, 0.2456], ["Rh", "1f", 0, 0.5, 0.5], ["Rh", "1g", 0.5, 0, 0.5], ["Ir", "1e", 0.5, 0.5, 0]], "relaxed_in": "r²SCAN", "starting_structure": "a calculated one from the Alexandria database"}, "values": {"plasma_frequency_eV": 5.9, "rms_fermi_velocity_1e5_m_per_s": 4.12, "resistivity_times_mean_free_path_1e-16_ohm_m2": 6.7, "lowest_plasma_frequency_eV": 4.59, "highest_plasma_frequency_eV": 7.0, "resistivity_times_mean_free_path_along_best_axis_1e-16_ohm_m2": 4.91, "resistivity_times_mean_free_path_along_worst_axis_1e-16_ohm_m2": 10.2, "spin_polarisation_of_current_percent": 12}, "ground_state": {"method": "r²SCAN", "program": "dft", "energy_above_hull_meV_per_atom": 52, "magnetic_order": "ferromagnetic"}, "notes_on_the_results": {"notes": ["The plasma frequency is 7.00 eV along b, 5.87 along a and 4.59 normal to the ab plane, with a root mean square of 5.90.", "The resistivity times λ is 4.91 × 10⁻¹⁶ Ω m² along b, 6.84 at 2° from a and 10.2 at 2° from the normal to the ab plane, with a harmonic mean of 6.70.", "The mean plasma frequency is 4.42 eV for the majority spin and 3.92 eV for the minority spin, which add in squares. In these sums the two spins have 0.25 and 0.70 states per eV and atom, with root-mean-square velocities of 5.99 and 3.19 × 10⁵ m/s. With one relaxation time, the current's spin polarisation is 12%, in favour of the majority spin."]}, "run_times": {"this_property": ["r²SCAN single point with band energies, 20 runs (8 atoms, 880 k-points, spin-polarised): from 22 s (bands at 416 k-points) to 76 s (bands at 320 k-points) on 16 vCPUs, summing to 11 min.", "BoltzTraP2, band interpolation and Boltzmann transport, 3 runs (8 atoms): from 17 s (27 bands, 225 irreducible k-points) to 29 s (28 bands, 1,540 irreducible k-points) on 4 vCPUs (Intel Xeon), summing to 71 s.", "BoltzTraP2, band interpolation and Boltzmann transport (8 atoms, 28 bands, 4,160 irreducible k-points): 66 s on 32 vCPUs (Intel Xeon).", "Together these used 3.7 vCPU-hours."]}}